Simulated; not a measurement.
{"formula": "Sr2IrPt3As4", "space_group": "P-4m2", "property": "magnetic ground state among collinear orders", "method": {"name": "r²SCAN", "program": "dft", "known_error": "On metals with no moment on V to Ni or in an f shell in our tests, it told rightly whether a magnet has a net moment or is an antiferromagnet in 4 of 7, gave moments to 7 of 18 that have no magnetic order, and made weak magnets' moments several times too large. Its competing phases and elements may have used any of our builds. Put on one zero, their energies agreed within 0.13 meV per atom in nine of ten, but about one magnetic run in fifty ended in another state."}, "notes": ["The moments are spins alone, and a site's is that within a sphere whose radius is about 0.4 of its atom's shortest bond.", "A label such as Pt1 counts that element's sites, in the structure's order.", "The values with spin–orbit coupling rest on a further run, with no atom moved and the spins started along c. All the others leave it out."], "caution": "Some of these results are doubtful; see the notes after them.", "values": {"magnetic_order": "ferromagnetic", "kind_of_order_is_decided_in_this_method": false, "net_moment_μB_per_formula_unit": 0.46, "magnetisation_T": 0.027, "site_moments_μB": {"Ir": 0.26, "Pt1": 0.09}, "spin_polarisation_at_fermi_level_percent": -5, "with_spin_orbit": {"sizes_of_spin_moments_μB": {"Ir": 0.15}, "net_spin_moment_μB_per_formula_unit": 0.24}, "without_it_on_the_same_k_points": {"sizes_of_spin_moments_μB": {"Ir": 0.29}, "net_spin_moment_μB_per_formula_unit": 0.54}, "list_of_orders": [{"order": "spins opposed in all of the Ir–Ir pairs at 9.93 Å", "energy_meV_per_magnetic_atom": -0.8}, {"order": "parallel spins", "energy_meV_per_magnetic_atom": 0}, {"order": "no moments", "energy_meV_per_magnetic_atom": 3.9}]}, "structure": {"cell": {"a": 4.44, "c": 9.998}, "sites": [["Sr", "2g", 0, 0.5, 0.2539], ["Ir", "1a", 0, 0, 0], ["Pt", "1b", 0.5, 0.5, 0], ["Pt", "2g", 0, 0.5, 0.621], ["As", "1c", 0.5, 0.5, 0.5], ["As", "1d", 0, 0, 0.5], ["As", "2g", 0, 0.5, 0.8723]], "relaxed_in": "r²SCAN", "starting_structure": "a calculated one from the Alexandria database"}, "ground_state": {"method": "r²SCAN", "program": "dft", "energy_above_hull_meV_per_atom": 130}, "notes_on_the_results": {"notes": ["By their coarse meshes of k-points, the list's energies can be several meV off.", "The polarisation is averaged over about 0.1 eV, and is negative since it favours the minority spin.", "The magnetic order is undecided, since the lowest states are too close to rank with confidence. One of them has opposed spins and no net moment, and the values are for another. DFT often gives a metal weak moments that the real one lacks, so this one's may not be real.", "This is the lowest state found from seven collinear starts. The list's distances and energies, per Ir, are from rougher runs with fewer k-points, on the structure relaxed from parallel spins. With the full k-points, and relaxed only where that promised a gain, the best other state lies 2.3 meV per Ir higher."]}}